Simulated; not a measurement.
{"series": "Responses to fields and strains: Al0.67Sc0.33N with n La on cation sites, in a cell of 48 formula units, as a film at -2% strain", "what_changes": "the number n", "about": "These values are gathered from the members' own records, and the series may have further members that aren't given here. A pair of members is compared in the methods that have both. The methods disagree on it if two put it in opposite orders, each by more than any stated margin, and it's otherwise too close to tell if one is within that margin. Signs are counted likewise. A percentage is null where the mean size is within the margin. Agreement between methods doesn't show that they're right.", "quantities": [{"quantity": "the wurtzite phase's static permittivity along c", "methods_and_checks": ["DFT, for one domain at 0 K, from structures that the learned potential PET-MAD proposed. Each functional has its own relaxations. Against measurements, the static permittivity of stress-free cells in r²SCAN+rVV10 had errors of −35 to +15% (9 values) in AlN and its alloys."], "members": [{"member": "n = 0 (Al32Sc16N48)", "r²SCAN+rVV10": 11.62, "r²SCAN": 11.63, "PBEsol": 12.4, "LDA": 12.21}, {"member": "n = 4 (Al28Sc16La4N48)", "r²SCAN+rVV10": 14.19, "r²SCAN": 14.19, "PBEsol": 15.16, "LDA": 15.04}, {"member": "n = 8 (Al24Sc16La8N48)", "r²SCAN+rVV10": 16.08, "r²SCAN": 16.12, "PBEsol": 17.5, "LDA": 16.81}], "agreement": {"margin": 0.05, "all methods": {"on_each_member's_sign": {"agree": 3, "disagree": 0}, "on_each_pair's_order": {"agree": 3, "disagree": 0}}, "r²SCAN against r²SCAN+rVV10": {"on_each_member's_sign": {"agree": 3, "disagree": 0}, "on_each_pair's_order": {"agree": 3, "disagree": 0}, "mean_difference": 0.0167, "mean_absolute_difference_as_percent_of_the_mean_size": 0.1, "mean_absolute_difference_in_changes_between_members_as_percent_of_their_mean_size": 0.9}, "PBEsol against r²SCAN+rVV10": {"on_each_member's_sign": {"agree": 3, "disagree": 0}, "on_each_pair's_order": {"agree": 3, "disagree": 0}, "mean_difference": 1.06, "mean_absolute_difference_as_percent_of_the_mean_size": 7.6, "mean_absolute_difference_in_changes_between_members_as_percent_of_their_mean_size": 14.3}, "LDA against r²SCAN+rVV10": {"on_each_member's_sign": {"agree": 3, "disagree": 0}, "on_each_pair's_order": {"agree": 3, "disagree": 0}, "mean_difference": 0.723, "mean_absolute_difference_as_percent_of_the_mean_size": 5.2, "mean_absolute_difference_in_changes_between_members_as_percent_of_their_mean_size": 5.8}}}, {"quantity": "the wurtzite phase's e33, in C/m²", "methods_and_checks": ["DFT, for one domain at 0 K, from structures that the learned potential PET-MAD proposed. Each functional has its own relaxations. Against measurements, the constants e of stress-free cells in r²SCAN+rVV10 had errors of −13 to +24% (14 values) in AlN and its alloys."], "members": [{"member": "n = 0 (Al32Sc16N48)", "r²SCAN+rVV10": 1.81, "r²SCAN": 1.73, "PBEsol": 1.9, "LDA": 2.04}, {"member": "n = 4 (Al28Sc16La4N48)", "r²SCAN+rVV10": 1.95, "r²SCAN": 1.86, "PBEsol": 2.07, "LDA": 2.21}, {"member": "n = 8 (Al24Sc16La8N48)", "r²SCAN+rVV10": 1.65, "r²SCAN": 1.56, "PBEsol": 2.13, "LDA": 1.9}], "agreement": {"margin": 0.015, "all methods": {"on_each_member's_sign": {"agree": 3, "disagree": 0}, "on_each_pair's_order": {"agree": 1, "disagree": 2}}, "r²SCAN against r²SCAN+rVV10": {"on_each_member's_sign": {"agree": 3, "disagree": 0}, "on_each_pair's_order": {"agree": 3, "disagree": 0}, "mean_difference": -0.0867, "mean_absolute_difference_as_percent_of_the_mean_size": 4.8, "mean_absolute_difference_in_changes_between_members_as_percent_of_their_mean_size": 3.3}, "PBEsol against r²SCAN+rVV10": {"on_each_member's_sign": {"agree": 3, "disagree": 0}, "on_each_pair's_order": {"agree": 1, "disagree": 2}, "mean_difference": 0.23, "mean_absolute_difference_as_percent_of_the_mean_size": 12.8, "mean_absolute_difference_in_changes_between_members_as_percent_of_their_mean_size": 130.0}, "LDA against r²SCAN+rVV10": {"on_each_member's_sign": {"agree": 3, "disagree": 0}, "on_each_pair's_order": {"agree": 3, "disagree": 0}, "mean_difference": 0.247, "mean_absolute_difference_as_percent_of_the_mean_size": 13.7, "mean_absolute_difference_in_changes_between_members_as_percent_of_their_mean_size": 10.0}}}, {"quantity": "the wurtzite phase's d33 with its plane clamped, in pm/V", "methods_and_checks": ["DFT, for one domain at 0 K, from structures that the learned potential PET-MAD proposed. Each functional has its own relaxations. Against measurements, the constants d of stress-free cells in r²SCAN+rVV10 had errors of −22 to +28% (9 values) in AlN and its alloys."], "members": [{"member": "n = 0 (Al32Sc16N48)", "r²SCAN+rVV10": 6.85, "r²SCAN": 6.45, "PBEsol": 7.88, "LDA": 8.3}, {"member": "n = 4 (Al28Sc16La4N48)", "r²SCAN+rVV10": 7.98, "r²SCAN": 7.63, "PBEsol": 9.23, "LDA": 9.44}, {"member": "n = 8 (Al24Sc16La8N48)", "r²SCAN+rVV10": 7.46, "r²SCAN": 6.99, "PBEsol": 10.99, "LDA": 9.22}], "agreement": {"margin": 0.05, "all methods": {"on_each_member's_sign": {"agree": 3, "disagree": 0}, "on_each_pair's_order": {"agree": 2, "disagree": 1}}, "r²SCAN against r²SCAN+rVV10": {"on_each_member's_sign": {"agree": 3, "disagree": 0}, "on_each_pair's_order": {"agree": 3, "disagree": 0}, "mean_difference": -0.407, "mean_absolute_difference_as_percent_of_the_mean_size": 5.5, "mean_absolute_difference_in_changes_between_members_as_percent_of_their_mean_size": 10.6}, "PBEsol against r²SCAN+rVV10": {"on_each_member's_sign": {"agree": 3, "disagree": 0}, "on_each_pair's_order": {"agree": 2, "disagree": 1}, "mean_difference": 1.94, "mean_absolute_difference_as_percent_of_the_mean_size": 26.1, "mean_absolute_difference_in_changes_between_members_as_percent_of_their_mean_size": 221.2}, "LDA against r²SCAN+rVV10": {"on_each_member's_sign": {"agree": 3, "disagree": 0}, "on_each_pair's_order": {"agree": 3, "disagree": 0}, "mean_difference": 1.56, "mean_absolute_difference_as_percent_of_the_mean_size": 21.0, "mean_absolute_difference_in_changes_between_members_as_percent_of_their_mean_size": 27.4}}}, {"quantity": "the wurtzite phase's thickness coupling kt², in %", "methods_and_checks": ["DFT, for one domain at 0 K, from structures that the learned potential PET-MAD proposed. Each functional has its own relaxations. Against measurements, the coupling of stress-free cells in r²SCAN+rVV10 had errors of −4 to +94% (7 values) in AlN and its alloys."], "members": [{"member": "n = 0 (Al32Sc16N48)", "r²SCAN+rVV10": 10.8, "r²SCAN": 9.7, "PBEsol": 12.0, "LDA": 13.5}, {"member": "n = 4 (Al28Sc16La4N48)", "r²SCAN+rVV10": 11.0, "r²SCAN": 10.1, "PBEsol": 12.4, "LDA": 13.5}, {"member": "n = 8 (Al24Sc16La8N48)", "r²SCAN+rVV10": 7.9, "r²SCAN": 7.1, "PBEsol": 13.1, "LDA": 10.6}], "agreement": {"margin": 0.15, "all methods": {"on_each_member's_sign": {"agree": 3, "disagree": 0}, "on_each_pair's_order": {"agree": 0, "disagree": 2, "too_close_to_tell": 1}}, "r²SCAN against r²SCAN+rVV10": {"on_each_member's_sign": {"agree": 3, "disagree": 0}, "on_each_pair's_order": {"agree": 3, "disagree": 0}, "mean_difference": -0.933, "mean_absolute_difference_as_percent_of_the_mean_size": 9.4, "mean_absolute_difference_in_changes_between_members_as_percent_of_their_mean_size": 9.7}, "PBEsol against r²SCAN+rVV10": {"on_each_member's_sign": {"agree": 3, "disagree": 0}, "on_each_pair's_order": {"agree": 1, "disagree": 2}, "mean_difference": 2.6, "mean_absolute_difference_as_percent_of_the_mean_size": 26.3, "mean_absolute_difference_in_changes_between_members_as_percent_of_their_mean_size": 129.0}, "LDA against r²SCAN+rVV10": {"on_each_member's_sign": {"agree": 3, "disagree": 0}, "on_each_pair's_order": {"agree": 2, "disagree": 0, "too_close_to_tell": 1}, "mean_difference": 2.63, "mean_absolute_difference_as_percent_of_the_mean_size": 26.6, "mean_absolute_difference_in_changes_between_members_as_percent_of_their_mean_size": 6.5}}}, {"quantity": "the wurtzite phase's C33, in GPa", "methods_and_checks": ["DFT, for one domain at 0 K, from structures that the learned potential PET-MAD proposed. Each functional has its own relaxations. Against measurements, the stiffness of stress-free cells in r²SCAN+rVV10 had errors of −16 to +14% (19 values) in AlN and its alloys."], "members": [{"member": "n = 0 (Al32Sc16N48)", "r²SCAN+rVV10": 265.0, "r²SCAN": 268.0, "PBEsol": 241.0, "LDA": 246.0}, {"member": "n = 4 (Al28Sc16La4N48)", "r²SCAN+rVV10": 244.0, "r²SCAN": 243.0, "PBEsol": 224.0, "LDA": 233.0}, {"member": "n = 8 (Al24Sc16La8N48)", "r²SCAN+rVV10": 221.0, "r²SCAN": 223.0, "PBEsol": 194.0, "LDA": 207.0}], "agreement": {"margin": 1.5, "all methods": {"on_each_member's_sign": {"agree": 3, "disagree": 0}, "on_each_pair's_order": {"agree": 3, "disagree": 0}}, "r²SCAN against r²SCAN+rVV10": {"on_each_member's_sign": {"agree": 3, "disagree": 0}, "on_each_pair's_order": {"agree": 3, "disagree": 0}, "mean_difference": 1.33, "mean_absolute_difference_as_percent_of_the_mean_size": 0.8, "mean_absolute_difference_in_changes_between_members_as_percent_of_their_mean_size": 9.1}, "PBEsol against r²SCAN+rVV10": {"on_each_member's_sign": {"agree": 3, "disagree": 0}, "on_each_pair's_order": {"agree": 3, "disagree": 0}, "mean_difference": -23.7, "mean_absolute_difference_as_percent_of_the_mean_size": 9.7, "mean_absolute_difference_in_changes_between_members_as_percent_of_their_mean_size": 15.9}, "LDA against r²SCAN+rVV10": {"on_each_member's_sign": {"agree": 3, "disagree": 0}, "on_each_pair's_order": {"agree": 3, "disagree": 0}, "mean_difference": -14.7, "mean_absolute_difference_as_percent_of_the_mean_size": 6.0, "mean_absolute_difference_in_changes_between_members_as_percent_of_their_mean_size": 18.2}}}]}